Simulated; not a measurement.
{"formula": "YNiC2", "space_group": "Amm2", "property": "relaxed structure and ground state", "method": {"name": "r²SCAN", "program": "VASP 6.6.1", "in_general": "The crystal is relaxed with density functional theory in VASP, a plane-wave PAW code, using r²SCAN, a meta-GGA functional, with spin. DFT starts from a learned potential's guess (PET-MAD or PET-OMat) where that lies near the starting structure, and from the starting structure too where the guess goes far. A few collinear magnetic orders are tried wherever a moment survives, and the relaxation keeps the starting symmetry unless such an order lowers it. All this is at 0 K, for perfectly ordered crystals, without zero-point energy, spin–orbit coupling, a Hubbard U or long-range dispersion forces. VASP gives the energies, forces and stresses, and our own optimiser moves the atoms and the cell, with the stress corrected for the finite cutoff."}, "values": {"volume_Å3_per_atom": 12.11, "density_g_per_cm3": 5.88, "formation_energy_eV_per_atom": -0.433, "cohesive_energy_eV_per_atom": 6.43, "band_gap_eV": 0.0, "magnetic_order": "none"}, "structure": {"cell": {"a": 3.613, "b": 4.484, "c": 5.981}, "sites": [["Y", "2a", 0, 0, 0], ["Ni", "2b", 0.5, 0, 0.3901], ["C", "4e", 0.5, 0.1524, 0.7001]], "relaxed_in": "r²SCAN", "starting_structure": "a calculated one from the Materials Project", "before_relaxation": {"space_group": "Amm2", "cell": {"a": 3.611, "b": 4.486, "c": 5.982}, "sites": [["Y", "2a", 0, 0, 0], ["Ni", "2b", 0.5, 0, 0.3897], ["C", "4e", 0.5, 0.1526, 0.6999]]}}, "notes_on_the_results": {"notes": ["Relaxed YNiC₂: space group Amm2, 4 atoms in the primitive cell, 12.11 Å³ per atom, 5.88 g/cm³", "Neighbours: Y has 8 C (4 at 2.64 and 4 at 2.67 Å) and 6 Ni at 2.95 Å. Ni has 4 C (2 at 1.93 and 2 at 1.98 Å) and 6 Y at 2.95 Å. C has 1 C at 1.37 Å, 2 Ni at 1.93 and 1.98 Å and 4 Y (2 at 2.64 and 2 at 2.67 Å). The shortest Y–Y distance is 3.61 Å and Ni–Ni 3.61 Å.", "Formation energy: −0.433 eV per atom, from hcp Y (space group P6_3/mmc, ferromagnetic in r²SCAN, unlike the real metal; the moments lower it by about 40 meV per atom), ferromagnetic fcc Ni (space group Fm-3m) and graphite (space group P6_3/mmc).", "Magnetism: no moments. No lower state came from starting with parallel spins.", "Band gap (r²SCAN): none, so it is a metal. The density of states at the Fermi level, averaged over about 0.1 eV, is 0.27 per eV per atom."]}, "run_times": {"this_calculation": ["VASP, r²SCAN single point, 4 runs (4 atoms, light settings): from 42 s (504 k-points) to 1.8 min (504 k-points, spin-polarised) on 4 vCPUs (AMD EPYC), summing to 4.8 min.", "The learned potential PET-OMat, finite-difference Hessian to precondition DFT's relaxation, 2 runs (4 atoms): 9 to 10 s each on 4 vCPUs (AMD EPYC).", "VASP, r²SCAN relaxation (4 atoms, 448 k-points, 3 steps): 3.0 min on 4 vCPUs (AMD EPYC).", "VASP, r²SCAN relaxation (4 atoms, 2,352 k-points, 2 steps): 3.0 min on 16 vCPUs (AMD EPYC).", "VASP, r²SCAN single point with band energies (4 atoms, 972 k-points, bands at 386 k-points): 1.9 min on 16 vCPUs (AMD EPYC).", "Together these used 1.8 vCPU-hours."]}}